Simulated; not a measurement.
{"formula": "SrLa3MgAlO8", "space_group": "Amm2", "property": "surface energy and band edges", "of": {"face": "(0 0 1)", "terminations": ["2 O, with SrLa at 0.40 Å beneath it as cut", "O, with O at 0.17 Å and 2 La at 0.45 Å beneath it as cut"]}, "method": {"name": "r²SCAN on a slab", "program": "dft"}, "notes": ["The cut breaks 10.3 La–O (2.34 to 2.44 Å) and 3.4 Sr–O (2.47 Å) bonds per nm², for the two new faces together.", "The slab's two sides differ, so its energy and stress are their means, and any pair of numbers is in the order of the terminations.", "The slab is bare and stoichiometric. A learned potential (PET-OMat) chose its cut.", "The remaining notes are on the crystal's structure and ground state.", "The gap in r²SCAN is typically 20 to 30% too narrow, by our tests."], "caution": "Some of these results are doubtful; see the notes after them.", "structure": {"cell": {"a": 5.396, "b": 5.415, "c": 12.601}, "sites": [["Sr", "2a", 0, 0, 0], ["La", "2a", 0, 0, 0.2799], ["La", "2b", 0.5, 0, 0.5041], ["La", "2b", 0.5, 0, 0.7825], ["Mg", "2b", 0.5, 0, 0.1374], ["Al", "2a", 0, 0, 0.6434], ["O", "2a", 0, 0, 0.4734], ["O", "2a", 0, 0, 0.8037], ["O", "2b", 0.5, 0, 0.3171], ["O", "2b", 0.5, 0, 0.968], ["O", "8f", 0.2435, 0.2397, 0.6443]], "relaxed_in": "r²SCAN", "starting_structure": "a calculated one from the Materials Project", "slab": {"atoms": 42, "thickness_A": 18.9, "surface_cell": {"a": 5.4, "b": 5.41, "gamma": 90.0}}}, "values": {"mean_surface_energy_J_per_m2": null, "ionisation_energy_eV": null, "electron_affinity_eV": null}, "ground_state": {"method": "r²SCAN", "program": "dft", "energy_above_hull_meV_per_atom": 5, "magnetic_order": "none"}, "notes_on_the_results": {"notes": ["As cut, the slab has an electric field inside, from a polar cut or from charge that passes between its sides, and it wasn't relaxed. Another termination of this face needn't have one. Such a field tilts a slab's levels, and makes its energy depend on its thickness. So its figures are unreliable, and none is given as a value."], "on_the_method": {"known_error": "None applies, since it gives no value."}}, "run_times": {"this_property": ["The learned potential PET-OMat, first guess at the structure, which DFT may not use (14 atoms): 14 s on 4 vCPUs (AMD EPYC).", "The learned potential PET-OMat, screening and relaxations of candidate slabs, 5 runs (at most 128 atoms): from 75 s (1 face) to 9.3 min (14 faces) on 16 vCPUs, summing to 17 min.", "r²SCAN single point, 9 runs: from 17 s (14 atoms, 4×4×4 k-mesh) to 4.0 min (84 atoms, 6 k-points, cell with vacuum) on 4 vCPUs (Intel Xeon), summing to 8.2 min.", "r²SCAN single point, 18 runs: from 23 s (84 atoms, 2 k-points, cell with vacuum) to 9.6 min (140 atoms, 48 k-points, cell with vacuum) on 16 vCPUs (Intel Xeon), summing to 42 min.", "r²SCAN relaxation in a fixed cell, 4 runs (cell with vacuum): from 18 s (28 atoms, 9 k-points, 7 steps) to 4.1 min (126 atoms, 6 k-points, 6 steps) on 16 vCPUs, summing to 5.8 min.", "r²SCAN single point with band energies, 2 runs (cell with vacuum): 80 s (42 atoms, 12 k-points, bands at 29 k-points) and 4.9 min (126 atoms, 6 k-points, bands at 14 k-points) on 16 vCPUs (Intel Xeon).", "r²SCAN single point with band energies (14 atoms, 36 k-points, bands at 1 k-point): 12 s on 4 vCPUs (Intel Xeon).", "HSE06 single point with band energies (14 atoms, 36 k-points, bands at 1 k-point): 19 s on 16 vCPUs (Intel Xeon).", "HSE06 single point, 2 runs (cell with vacuum): 62 s (28 atoms, 6 k-points) and 2.5 min (84 atoms, 2 k-points) on 16 vCPUs (Intel Xeon).", "Together these used 21 vCPU-hours.", "These runs were for 7 cuts of its faces together."]}}